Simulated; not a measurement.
{"formula": "HfZr2Pd4Sb4", "space_group": "I-42m", "property": "relaxed structure and formation energy", "method": {"name": "r²SCAN", "program": "dft", "known_error": "On compounds other than oxides and halides in our tests, it missed measured formation enthalpies by 0.06 eV per atom and volumes by 1.6% on average. Its competing phases and elements may have used one too. Put on one zero, their energies agreed within 0.13 meV per atom in nine of ten, but about one magnetic run in fifty ended in another state."}, "notes": ["A learned potential took the relaxation's first steps, and DFT finished it. No distortion of lower symmetry was looked for, except any that an order of spins or orbitals brings, so the crystal may be unstable against one.", "The values with spin–orbit coupling rest on a further run, with no atom moved. All the others leave it out.", "The hull is built from a list of measured and predicted phases of these elements, in the same method. Most of those were relaxed by a learned potential and then loosely by DFT, which in a few left the potential's cell as it was.", "In our tests the cohesive energies of 22 transition metals missed by 0.4 eV per atom on average, and a compound carries its elements' errors in proportion.", "A label such as Sb1 counts that element's sites, in the structure's order.", "Our list of phases has no other structure of this formula, so none was compared."], "caution": "Some of these results are doubtful; see the notes after them.", "values": {"formation_energy_eV_per_atom": -0.806, "energy_above_hull_meV_per_atom": 0, "cohesive_energy_eV_per_atom": 4.84, "band_gap_eV": 0.68, "gap_is_direct": false, "least_direct_gap_eV": 1.2, "density_g_per_cm3": 8.42, "volume_Å3_per_atom": 22.83, "magnetic_order": "none", "formation_energy_with_spin_orbit_eV_per_atom": -0.803, "band_gap_with_spin_orbit_eV": 0.65, "least_direct_gap_with_spin_orbit_eV": 1.13, "dimensions_of_bonding": 3, "is_polar": false, "nearest_neighbours_Å": {"Hf–Pd": 2.67, "Pd–Sb": 2.71, "Zr–Pd": 2.71}, "neighbours": {"Hf": "4 Pd at 2.67 Å and 6 Sb (4 at 3.17 and 2 at 3.26 Å)", "Zr": "4 Pd at 2.71 Å and 6 Sb (2 at 3.13 and 4 at 3.17 Å)", "Pd": "1 Hf at 2.67 Å, 4 Sb (1 at 2.71, 1 at 2.72 and 2 at 2.76 Å) and 2 Zr at 2.71 Å", "Sb1": "4 Pd at 2.76 Å, 2 Zr at 3.13 Å and 2 Hf at 3.17 Å", "Sb2": "4 Pd (2 at 2.71 and 2 at 2.72 Å), 4 Zr at 3.17 Å and 1 Hf at 3.26 Å"}, "lowest_mixture_of_other_formulas": [{"formula": "Zr3Pd4Sb4", "space_group": "I-42m", "share_of_atoms": 0.667, "formation_energy_eV_per_atom": -0.832, "structure_is_from": "OQMD"}, {"formula": "Hf3Pd4Sb4", "space_group": "I-42m", "share_of_atoms": 0.333, "formation_energy_eV_per_atom": -0.753, "structure_is_from": "OQMD"}], "energy_above_that_mixture_meV_per_atom": -1}, "structure": {"cell": {"a": 6.337, "c": 12.507}, "sites": [["Hf", "2a", 0, 0, 0], ["Zr", "4d", 0, 0.5, 0.25], ["Pd", "8i", 0.2389, 0.2389, 0.128], ["Sb", "4c", 0, 0.5, 0], ["Sb", "4e", 0, 0, 0.2605]], "relaxed_in": "r²SCAN", "before_relaxation": {"source": "a calculated one from the Open Quantum Materials Database", "space_group": "I-42m", "cell": {"a": 6.357, "c": 12.544}, "sites": [["Hf", "2a", 0, 0, 0], ["Zr", "4d", 0, 0.5, 0.25], ["Pd", "8i", 0.2391, 0.2391, 0.1271], ["Sb", "4c", 0, 0.5, 0], ["Sb", "4e", 0, 0, 0.2606]]}}, "notes_on_the_results": {"notes": ["With a gap as narrow as this crystal's, r²SCAN can put the wrong valley lowest, as it does in Ge.", "The formation energy is relative to hcp Hf, ω-Zr (lower in r²SCAN than its usual form), fcc Pd (ferromagnetic in r²SCAN, unlike the real metal; the moments lower it by about 10 meV per atom) and rhombohedral Sb.", "No moments survive from a start with parallel spins.", "The band gap is indirect, from Γ to the zone-boundary point k = (0, 0, 1). The least direct gap lies at a point near k = (0.13, 0.13, 0). Here k is in the reciprocal axes of the conventional cell.", "Without spin–orbit coupling, a narrow gap in r²SCAN of a compound of Sb, Te, Hg or Tl can be too wide as well as too narrow."]}, "run_times": {"relaxation_and_ground_state": ["The learned potential PET-MAD, first guess at the structure, which DFT may not use (11 atoms): 10 s on 4 vCPUs (AMD EPYC).", "r²SCAN single point, 4 runs (11 atoms): from 9 s (75 k-points) to 18 s (6×6×6 k-mesh) on 4 vCPUs (AMD EPYC), summing to 59 s.", "r²SCAN relaxation (11 atoms, 75 k-points, 5 steps): 18 s on 4 vCPUs (AMD EPYC).", "r²SCAN single point with band energies, 2 runs (11 atoms, 5×5×5 k-mesh): 21 s (bands at 13 k-points) and 36 s (bands at 62 k-points) on 4 vCPUs (AMD EPYC).", "r²SCAN+SOC single point with band energies (11 atoms, 75 k-points, bands at 10 k-points): 20 s on 16 vCPUs (AMD EPYC).", "Together these used 15 vCPU-minutes."]}}